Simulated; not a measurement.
{"formula": "Ni", "space_group": "Fm-3m", "property": "vacancy", "of": {"defect": "Ni vacancy", "charge": 0}, "method": {"name": "r²SCAN supercell, relaxed in a fixed cell", "program": "dft", "known_error": "In 25 pure metals the vacancy's energy was 0.3 eV from the measured one on average and up to 1.1 eV off; no alloy or metallic compound was checked, and of magnetic compounds only two oxides, whose O vacancies were 0.3 and 0.9 eV too high."}, "notes": ["It is in a ferromagnetic supercell of 64 atoms that repeats every 9.8 Å.", "The remaining notes are on the crystal's structure and ground state.", "r²SCAN can give a metal moments that are too large, or that the real one lacks, and can choose the wrong order."], "caution": "The crystal's structure or ground state is in some doubt; see the notes after the results.", "values": {"formation_energy_with_its_atom_put_in_its_element_eV": 1.54, "the_same_with_no_atom_moved_eV": 1.58, "element_as": "ferromagnetic fcc Ni (space group Fm-3m)", "change_of_net_moment_muB": -0.6}, "measured": ["The measured formation enthalpy of a vacancy is 1.8 eV, by positron annihilation (quoted by Nandi and Valsakumar, arXiv:1109.3028, 2011).", "Measured on Ni (Fm-3m): vacancy formation energy 1.54 eV (positron lifetime).", "Measured on Ni (Fm-3m): vacancy formation energy 1.6 eV (quenching).", "Measured on Ni (Fm-3m): vacancy formation energy 1.74 eV."], "structure": {"cell": {"a": 3.478}, "sites": [["Ni", "4a", 0, 0, 0]], "relaxed_in": "r²SCAN", "starting_structure": "a measured one from the Crystallography Open Database"}, "ground_state": {"method": "r²SCAN", "program": "dft", "energy_above_hull_meV_per_atom": 0, "magnetic_order": "ferromagnetic"}, "notes_on_the_results": {"notes": ["Relaxing moves the nearest atoms: 12 Ni by 0.03 Å inwards on average.", "A learned potential (PET-OMat) gave DFT its first guess, and found no other low minimum by pushing the atoms around this vacancy.", "The remaining notes are on the crystal's structure and ground state.", "Only estimates put some other structures of this formula higher, so one may still be lower. They rest partly on a stored DFT result in the DFT code's r²SCAN, and partly on a structure that a learned potential relaxed, and DFT didn't."]}, "run_times": {"this_property": ["The learned potential PET-OMat, relaxations of a supercell with a vacancy (63 atoms, 1 defect position): 19 s on 16 vCPUs (AMD EPYC).", "r²SCAN relaxation in a fixed cell, 2 runs (3×3×3 k-mesh, spin-polarised, 4 steps): 2.3 min (64 atoms) and 7.3 min (63 atoms) on 16 vCPUs (AMD EPYC).", "r²SCAN single point, 2 runs (1 atom, spin-polarised): 2 s (12×12×12 k-mesh) and 7 s (24×24×24 k-mesh) on 4 vCPUs (Intel Xeon).", "r²SCAN single point, 2 runs (63 atoms, spin-polarised): 2.1 min (3×3×3 k-mesh) and 9.1 min (6×6×6 k-mesh) on 16 vCPUs (Intel Xeon).", "Together these used 5.7 vCPU-hours.", "Its runs, timed or not, include those on the perfect crystal, but not any shared ones behind its element's energy."]}}